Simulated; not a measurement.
{"formula": "RbNaCeBr6", "space_group": "P-31c", "property": "electric field gradients and quadrupole couplings", "method": {"name": "r²SCAN+rVV10", "program": "dft", "known_error": "In our tests on 74 crystals, 83 quadrupole couplings of various elements lay typically 10% from the measured ones, and within 25% four times in five, though small ones can be far off."}, "notes": ["The gradients are for atoms at rest. Vzz is the tensor's principal value of largest size. A coupling is the size of eQVzz/h, for the isotope's tabulated quadrupole moment Q (Stone, IAEA, INDC(NDS)-0833, 2021).", "Spin–orbit coupling is left out, which can move the gradients at and beside Ce. In our tests it moved some heavy elements' by next to nothing, and Bi's in Bi₂Se₃ by over half.", "The remaining notes are on the crystal's structure and ground state.", "r²SCAN leaves the 4f electron of trivalent Ce at the Fermi level, which can make an insulator a metal. A partly filled 4f shell has several states in r²SCAN, and a calculation can end in one that is up to 0.1 eV per atom above the lowest.", "The gap of a halide in r²SCAN+rVV10 is typically 25 to 35% too narrow, by our tests."], "caution": "The crystal's structure or ground state is in some doubt; see the notes after the results.", "values": {"sites": {"Rb": {"Vzz_1e21_V_per_m2": 0.2, "asymmetry": 0.0, "isotope": "87Rb", "quadrupole_coupling_size_MHz": 0.661, "highest_NQR_line_MHz": 0.331}, "Na": {"Vzz_1e21_V_per_m2": 0.03, "asymmetry": 0.0, "isotope": "23Na", "quadrupole_coupling_size_MHz": 0.075, "highest_NQR_line_MHz": 0.038}, "Ce": {"Vzz_1e21_V_per_m2": -1.71, "asymmetry": 0.0}, "Br": {"Vzz_1e21_V_per_m2": 8.56, "asymmetry": 0.27, "Vzz_axis": "towards a neighbouring Ce", "isotope": "79Br", "quadrupole_coupling_size_MHz": 63.9, "highest_NQR_line_MHz": 32.3}}}, "structure": {"cell": {"a": 7.46, "c": 14.003}, "sites": [["Rb", "2b", 0, 0, 0], ["Na", "2c", "1/3", "2/3", 0.25], ["Ce", "2d", "2/3", "1/3", 0.25], ["Br", "12i", 0.0145, 0.3819, 0.6335]], "relaxed_in": "r²SCAN+rVV10", "starting_structure": "a calculated one from the Alexandria database"}, "ground_state": {"method": "r²SCAN+rVV10", "program": "dft", "energy_above_hull_meV_per_atom": 30, "magnetic_order": "none"}, "notes_on_the_results": {"notes": ["By Löwdin's projections, Br's p orbital along the axis of Vzz holds 1.72 electrons, and the two across it 1.86 each on average. These counts move charge from anions to cations, so they compare only between sites with like neighbours, and to about 0.03 electron. In our tests an imbalance of under 0.2 electron followed the gradient poorly.", "The remaining notes are on the crystal's structure and ground state.", "Its Ce comes out tetravalent, with no moment, which is doubtful in a compound without N, O, F or Cl: in our tests Ce was trivalent in all 30 such compounds that had a gap and a measured structure, though most of their formulas ask for that. So the real crystal, if it exists, may have moments on Ce, and then a narrower gap or none, whatever the method's usual error."]}, "run_times": {"this_property": ["r²SCAN+rVV10 single point with electric field gradients (18 atoms, 75 k-points): 31 s on 16 vCPUs (Intel Xeon).", "r²SCAN+rVV10 single point (18 atoms, 75 k-points): 30 s on 16 vCPUs (Intel Xeon).", "Together these used 16 vCPU-minutes."]}}